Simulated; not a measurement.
{"formula": "ScPdIn", "space_group": "P-62m", "property": "plasma frequency and Fermi velocity", "method": {"name": "r²SCAN", "program": "The DFT code and BoltzTraP2 26.3.1", "known_error": "In our tests on 28 metals, its plasma frequencies missed the measured ones by 13% in the median and were mostly too high, most of all in the magnets Fe and FeSn, at 1.7 and 2.6 times the measured."}, "notes": ["BoltzTraP2 interpolated the bands from 266 irreducible k-points. The sums over the Fermi surface are at 300 K, without spin–orbit coupling. The plasma frequency is Drude's, unscreened. All electrons are taken to have one mean free path λ, which isn't calculated. Correlations that make electrons heavier are left out."], "caution": "The crystal's structure or ground state is in some doubt; see the notes after the results.", "values": {"plasma_frequency_eV": 3.49, "rms_fermi_velocity_1e5_m_per_s": 3.63, "resistivity_times_mean_free_path_1e-16_ohm_m2": 16.9, "lowest_plasma_frequency_eV": 2.79, "highest_plasma_frequency_eV": 4.58, "resistivity_times_mean_free_path_along_best_axis_1e-16_ohm_m2": 10.5, "resistivity_times_mean_free_path_along_worst_axis_1e-16_ohm_m2": 24.4}, "structure": {"cell": {"a": 7.644, "c": 3.443}, "sites": [["Sc", "3f", 0.3978, 0, 0], ["Pd", "1a", 0, 0, 0], ["Pd", "2d", "1/3", "2/3", 0.5], ["In", "3g", 0.7254, 0, 0.5]], "relaxed_in": "r²SCAN", "starting_structure": "a calculated one from the Alexandria database"}, "ground_state": {"method": "r²SCAN", "program": "dft", "energy_above_hull_meV_per_atom": 0, "magnetic_order": "none"}, "notes_on_the_results": {"notes": ["The plasma frequency is 2.79 eV in the ab plane and 4.58 along c, with a root mean square of 3.49. On their own k-mesh, these sums have 0.68 states per eV and atom at the Fermi level.", "The resistivity times λ is 24.4 × 10⁻¹⁶ Ω m² in the ab plane and 10.5 along c, with a harmonic mean of 16.9.", "The remaining notes are on the crystal's structure and ground state.", "Learned potentials relaxed some other structures of this formula and put them higher, and DFT didn't calculate them, so one may still be lower."]}, "run_times": {"this_property": ["r²SCAN single point with band energies, 2 runs (9 atoms, 300 k-points): 24 s (bands at 56 k-points) and 39 s (bands at 120 k-points) on 4 vCPUs (AMD EPYC).", "r²SCAN single point with band energies, 3 runs (9 atoms, 300 k-points): from 16 s (bands at 266 k-points) to 21 s (bands at 320 k-points) on 16 vCPUs (AMD EPYC), summing to 56 s.", "BoltzTraP2, band interpolation and Boltzmann transport, 3 runs (9 atoms, 6 bands): from 5 s (56 irreducible k-points) to 6 s (266 irreducible k-points) on 4 vCPUs (Intel Xeon), summing to 16 s.", "Together these used 20 vCPU-minutes."]}}